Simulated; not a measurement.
{"formula": "Dy3Ga5", "space_group": "Pnma", "property": "orbital make-up of the electronic states", "method": {"name": "r²SCAN, with Löwdin's projections of the states", "program": "our DFT code", "known_error": "In our tests on 61 crystals, our DFT code and VASP agreed within 0.05 eV on a centre and 1 point on a share nine times in ten, but another choice of orbitals often changes a share by 10 to 60% of itself, and typically moves a centre by 0.1 eV, or by 0.3 for an early metal's d and 0.7 for a metal's p."}, "notes": ["Our DFT code projects the states on free atoms' orbitals, made orthogonal by Löwdin's method, and our own script averages over energy, so counts and shares are approximate.", "A shell's centre is the mean energy of the middle 80% of its filled states, over all its element's atoms, and its marks are the means around their 10% and 90% points. Its count includes its share of the bonds, so a formally empty shell has one too.", "Energies are from the Fermi level, and states are counted down to −17 eV. A shell may have gaps between its marks, so its centre is a mean and needn't be a level. Weight in a distant band can pull a mark far out, and the centre too.", "Densities of states are of both spins, and are converged to about 5%, except beside narrow peaks and in dips. Those at the Fermi level are averaged over about 0.1 eV, so beside a steep edge they take in its tail.", "The rest of the states lies in shells that aren't named, such as most elements' outer s, or in no orbital, as between the atoms. Most metals' empty p shells aren't projected on, so their neighbours' counts and shares take in part of that weight.", "The d shell of Dy is wide enough to take in part of the neighbours' states, so its weight in the filled states and at the Fermi level can be too high.", "The remaining notes are on the crystal's structure and ground state.", "Dy is calculated as trivalent, with its 4f electrons held in the core, so their moment and levels are left out. Its PAW file is pslibrary's, regenerated with an added f projector that was set by agreement with VASP."], "structure": {"cell": {"a": 11.382, "b": 9.594, "c": 6.101}, "sites": [["Dy", "4c", 0.0775, 0.25, 0.1505], ["Dy", "8d", 0.1487, 0.5115, 0.6107], ["Ga", "4c", 0.005, 0.25, 0.6297], ["Ga", "4c", 0.2526, 0.25, 0.8199], ["Ga", "4c", 0.3026, 0.25, 0.4043], ["Ga", "8d", 0.0893, 0.5545, 0.1278]], "relaxed_in": "r²SCAN", "starting_structure": "a calculated one from the Materials Project"}, "values": {"filled_shells": {"Dy 5d": {"electrons_per_atom": 2.2, "centre_eV": -2.0, "lower_mark_eV": -6.1, "upper_mark_eV": -0.3}, "Ga 4s": {"electrons_per_atom": 1.1, "centre_eV": -6.18, "lower_mark_eV": -9.4, "upper_mark_eV": -2.7}, "Ga 4p": {"electrons_per_atom": 2.1, "centre_eV": -2.63, "lower_mark_eV": -7.2, "upper_mark_eV": -0.6}}, "states_at_the_fermi_level_per_eV_per_atom": 0.46, "mean_states_per_eV_per_atom_in_ranges_from_the_fermi_level": {"−1.5 to 0 eV": 0.62, "−0.3 to 0 eV": 0.52, "0 to 0.3 eV": 0.37, "0 to 1.5 eV": 0.35}, "shares_at_the_fermi_level_percent": {"Dy 5d": 52, "Ga 4p": 41, "Ga 4s": 3, "the rest": 3}, "states_at_the_fermi_level_per_eV_per_atom_of_its_element": {"Dy 5d": 0.64, "Ga 4s": 0.024, "Ga 4p": 0.3}}, "ground_state": {"method": "r²SCAN", "program": "our DFT code", "energy_above_hull_meV_per_atom": 19, "magnetic_order_without_4f_moments": "none"}, "notes_on_the_results": {"notes": ["Within 1.5 eV of the Fermi level the density of states, per eV and atom and averaged over about 0.1 eV, is highest (0.93) at −1.00 eV. It stays above half of that from −2.12 to −0.03 eV, which reaches beyond those 1.5 eV. Within 1.5 eV of the Fermi level it is lowest (0.27) at +1.40 eV.", "The remaining notes are on the crystal's structure and ground state.", "An estimate puts this formula's other structure higher. It rests on a stored DFT result in VASP's r²SCAN, shifted by a fit to the scale of our DFT code's r²SCAN. Only the shift depends on a structure that a learned potential relaxed."]}, "run_times": {"this_property": ["Our DFT code, r²SCAN single point with density of states (32 atoms, 72 k-points, 462-point k-mesh for the density of states): 4.7 min on 16 vCPUs (AMD EPYC)."]}}